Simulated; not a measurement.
{"formula": "BaRu3O12", "space_group": "R3c", "property": "band gap", "method": {"name": "HSE06, without phonons or spin–orbit coupling", "program": "dft", "known_error": "In our tests HSE06 and r²SCAN disagreed on which magnets are half-metals, as on Co₂MnSi and Co₂FeSi, and we have no test of one spin's gap against measurement."}, "notes": ["HSE06 exaggerates a metal's splitting of the spins, and can make a half-metal of one that really has no such gap, or no moments.", "The calculation keeps the crystal's symmetry, so it could miss a gap that needs orbitals or charges to order, or atoms to pair.", "Spin–orbit coupling, which is left out, can open a gap in a partly filled 4d or 5d shell.", "An atomic sphere holds only a third to three quarters of a 4d or 5d ion's spin.", "The remaining notes are on the crystal's structure and ground state.", "Without a U, r²SCAN can turn an insulating oxide or halide with moments into a metal.", "r²SCAN can give a metal moments that are too large, or that the real one lacks, and can choose the wrong order."], "caution": "The crystal's structure or ground state is in some doubt; see the notes after the results.", "values": {"band_gap_eV": 0.0, "gap_of_one_spin_eV": 4.01, "sizes_of_the_largest_moments_within_atomic_spheres_μB": {"Ru": 0.26}}, "structure": {"cell": {"a": 8.869, "c": 31.232}, "sites": [["Ba", "6a", 0, 0, 0], ["Ru", "18b", 0.01, 0.318, 0.1051], ["O", "18b", 0.0273, 0.4727, 0.8175], ["O", "18b", 0.0686, 0.2346, 0.0629], ["O", "18b", 0.0915, 0.5375, 0.0978], ["O", "18b", 0.093, 0.5397, 0.4468]], "relaxed_in": "r²SCAN", "starting_structure": "a calculated one from the Alexandria database"}, "ground_state": {"method": "r²SCAN", "program": "dft", "energy_above_hull_meV_per_atom": 123, "band_gap_eV": 0.0, "magnetic_order": "ferromagnetic", "kind_of_order_is_decided_in_this_method": false}, "notes_on_the_results": {"notes": ["It is a half-metal in HSE06: the minority spin has a gap of 4.01 eV, with the Fermi level about 2.8 eV above the gap's lower edge.", "In r²SCAN it is a half-metal too.", "The remaining notes are on the crystal's structure and ground state.", "The magnetic order is undecided, since the lowest states are too close to rank with confidence.", "The ground state's Fermi level lies about 0.1 eV above a gap of about 2.6 eV, with 4 electrons between them for every 32 atoms."]}, "run_times": {"this_property": ["HSE06 single point with band energies, 2 runs (32 atoms, 25 k-points, bands at 4 k-points, spin-polarised): 15 min each on 32 vCPUs (AMD EPYC).", "PBEsol+U single point, 2 runs (32 atoms, 4 k-points, spin-polarised): 14 to 19 s each on 4 vCPUs (AMD EPYC).", "PBEsol+U search for the lowest filling of the orbitals (32 atoms, 4 k-points, spin-polarised, light settings): 4.3 min on 4 vCPUs (AMD EPYC).", "Together these used 16 vCPU-hours."]}}